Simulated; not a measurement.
{"formula": "Ba3Au2In4", "space_group": "C2/m", "property": "orbital make-up of the electronic states", "method": {"name": "r²SCAN, with Löwdin's projections of the states", "program": "our DFT code", "known_error": "In our tests on 61 crystals, our DFT code and VASP agreed within 0.05 eV on a centre and 1 point on a share nine times in ten, but another choice of orbitals often changes a share by 10 to 60% of itself, and typically moves a centre by 0.1 eV, or by 0.3 for an early metal's d and 0.7 for a metal's p."}, "notes": ["Our DFT code projects the states on free atoms' orbitals, made orthogonal by Löwdin's method, and our own script averages over energy, so counts and shares are approximate.", "A shell's centre is the mean energy of the middle 80% of its filled states, over all its element's atoms, and its marks are the means around their 10% and 90% points. Its count includes its share of the bonds, so a formally empty shell has one too.", "Energies are from the Fermi level, and states are counted down to −12 eV, or −17 for Ba 5p, In 5s and In 5p. A shell may have gaps between its marks, so its centre is a mean and needn't be a level. Weight in a distant band can pull a mark far out, and the centre too.", "Densities of states are of both spins, and are converged to about 5%, except beside narrow peaks and in dips. Those at the Fermi level are averaged over about 0.1 eV, so beside a steep edge they take in its tail.", "The rest of the states lies in shells that aren't named, such as most elements' outer s, or in no orbital, as between the atoms. Most metals' empty p shells aren't projected on, so their neighbours' counts and shares take in part of that weight.", "The empty d shell of Ba is projected on for the shares, and not for the counts.", "The d shell of Ba is wide enough to take in part of the neighbours' states, so its weight at the Fermi level can be too high.", "These states are calculated without spin–orbit coupling, which would split Au 5d, Ba 5p and In 5p."], "values": {"filled_shells": {"Ba 5p": {"electrons_per_atom": 5.9, "centre_eV": -13.69, "lower_mark_eV": -14.0, "upper_mark_eV": -13.2}, "Au 5d": {"electrons_per_atom": 9.8, "centre_eV": -4.24, "lower_mark_eV": -4.7, "upper_mark_eV": -3.8}, "In 5s": {"electrons_per_atom": 1.4, "centre_eV": -5.12, "lower_mark_eV": -6.8, "upper_mark_eV": -2.0}, "In 5p": {"electrons_per_atom": 2.5, "centre_eV": -1.72, "lower_mark_eV": -6.5, "upper_mark_eV": -0.2}}, "states_at_the_fermi_level_per_eV_per_atom": 0.64, "mean_states_per_eV_per_atom_in_ranges_from_the_fermi_level": {"−1.5 to 0 eV": 0.6, "−0.3 to 0 eV": 0.78, "0 to 0.3 eV": 0.39, "0 to 1.5 eV": 0.43}, "shares_at_the_fermi_level_percent": {"In 5p": 58, "Ba 5d": 29, "Au 5d": 3, "In 5s": 3, "the rest": 8}, "states_at_the_fermi_level_per_eV_per_atom_of_its_element": {"Ba 5d": 0.55, "Au 5d": 0.075, "In 5s": 0.036, "In 5p": 0.83}}, "structure": {"cell": {"a": 12.435, "b": 4.909, "c": 9.842, "beta": 111.12}, "sites": [["Ba", "2a", 0, 0, 0], ["Ba", "4i", 0.3137, 0, 0.3625], ["Au", "4i", 0.4017, 0, 0.7329], ["In", "4i", 0.0122, 0, 0.3509], ["In", "4i", 0.2525, 0, 0.9129]], "relaxed_in": "r²SCAN", "starting_structure": "a calculated one from the Alexandria database"}, "ground_state": {"method": "r²SCAN", "program": "our DFT code", "energy_above_hull_meV_per_atom": 36, "magnetic_order": "none"}, "notes_on_the_results": {"notes": ["Within 1.5 eV of the Fermi level the density of states, per eV and atom and averaged over about 0.1 eV, is highest (0.91) at −0.40 eV. It stays above half of that from −1.03 to +0.08 eV. Within 1.5 eV of the Fermi level it is lowest (0.20) at +0.60 eV."]}, "run_times": {"this_property": ["Our DFT code, r²SCAN single point with density of states, 2 runs (9 atoms, 256 k-points, 1,575-point k-mesh for the density of states): 56 to 59 s each on 16 vCPUs (AMD EPYC).", "Of these, the runs added for the analysis of the shells (methods run: r²SCAN) used 16 vCPU-minutes.", "Of these, the runs added for the analysis of the Fermi level (methods run: r²SCAN) used 15 vCPU-minutes.", "A calculation may also rest on runs that weren't added for it."]}}